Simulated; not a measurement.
{"film": "amorphous In–Ga oxide (In:Ga = 1:5)", "defect": "an oxygen vacancy", "method": "Plane-wave PAW DFT in VASP 6.6.1, with the potentials In_d, Ga_d_GW, Zn, O and H, at 450 eV, in a periodic amorphous cell of about 72 metal atoms, made self-consistent at the one k-point (¼, ¼, ¼). Each run begins with a rough one in PBEsol, which in a charged cell gives a BRMIX warning, as it starts from neutral atoms. Every run is a single point at a structure that r²SCAN relaxed in our DFT code, in a cell that a learned potential had quenched. A defect's structure is a minimum from a search about one site. It needn't be the lowest there, nor its charge the stable one. The cell has one defect for about 100 O, and a uniform background cancels any charge. Its O are matched to the perfect film's by the least movement, which also names any vacant site, and a distance from the defect is from the nearest of that site and its H. The O K edge is the absorption of X-rays by one O's 1s electron, in the dipole approximation, as the mean of three polarisations. The cell is made self-consistent, without spin, with a whole 1s electron or half of one taken from that O and from the cell, in the meta-GGA r²SCAN or LAK. With that density held, the empty levels are found at four special k-points. A line's energy is its level, plus the cost in total energy of the whole hole in the same functional, plus one constant for each method, which puts crystalline ZnO's highest peak at 537.6 eV, the median of seven published spectra, which span 1.1 eV. Lines are Gaussians, 1 eV wide at half height, and there are no vibrations or excitations of a second electron. Everything is for 528 to 548 eV. The edge is where the cross-section first reaches 0.25 Mb, the mean energy is weighted by it, and a peak is a maximum that stands out by 3% of the highest. An initial-state shift is the depth of r²SCAN's 1s level with no hole, less the mean in the perfect cell. For that, the levels of the half of the atoms that lie furthest from the defect are aligned with the perfect cell's. The O is the hydroxyl's, or at a vacancy the one within 4 Å whose level the vacancy changes most, up or down. It's compared with the O at the same site of the perfect film. A film's spectrum would be the mean over all its O. In, Ga and Zn count as bonded to O within 2.65, 2.35 and 2.5 Å, and to H within 2.45, 2.2 and 2.25, and H to O within 1.3.", "film's_making": "The film is modelled by 8 cubic, periodic and stoichiometric cells of 180 atoms, with no surface and no hydrogen of their own. A learned potential cooled each from a melt, at 10 K/ps from 1,900 to 700 K, at no pressure. r²SCAN relaxed the cells to zero pressure, though a cube keeps a shear stress of about 1 GPa, and aged them: it put a vacancy (neutral, and +2) or a proton at each O, or a hydride beside each metal atom, relaxed, undid that and relaxed again, and kept any form that was over 0.04 eV lower with no O–O or metal–metal bond. A wider search can still find lower ones. A sputtered or ALD film isn't made so, and its structure may differ.", "known_errors": "At three sites in r²SCAN with a whole hole, a 3×3×3 mesh in place of the four k-points changed the cross-section by 1% on average, and moved the edge and peaks by at most 0.1 eV, though a faint peak can come or go. No larger cell was tried, and no second code has repeated a spectrum.", "lab_check": "Six measured peaks of crystalline β-Ga₂O₃, In₂O₃ and Mg(OH)₂ were compared with our nearest ones. On the scale that we had fixed beforehand, from the highest peaks of ZnO and MgO, r²SCAN's with a whole hole were 1.0 eV off on average, or 30% of the peaks' spacing, which misses our bar of 15%. That matched different peaks of MgO, so after seeing the spectra we set the scale here on ZnO alone. On it the miss is 0.5 eV (15%) with a whole hole in either functional, which is no fresh test. Half a hole does as well on the oxides, but gives no separate first peak in the hydroxide. The heights weren't checked, and we found no measured spectrum of a film like these or of a defect.", "series": "O K edges: oxygen vacancies in amorphous In–Ga oxide (In:Ga = 1:5)", "cell": {"name": "cell 8, site 99", "atoms_with_no_defect": "In12 Ga60 O108", "side_Å": 12.98, "film's_density_g/cm³": 5.5}, "charge": "0", "metals_about_the_vacant_site_in_the_perfect_film": "InGa2", "atoms_within_4_Å_of_the_defect_or_described_below,_by_their_numbers_in_this_cell,_xyz_in_Å": "the vacant site: 0.00 0.00 0.00; Ga 26: 0.55 -0.45 -1.45; Ga 41: -0.83 -0.50 1.81; In 5: -0.99 1.73 -0.87; O 74: -1.94 -1.11 0.35; O 178: 1.20 -2.17 -0.93; O 120: 0.87 -0.47 2.53; O 89: -1.34 1.18 2.31; O 108: -0.76 -1.27 -2.54; Ga 66: -1.83 -2.06 -1.26; O 151: 2.17 0.18 -2.15; O 100: -0.13 3.09 0.79; Ga 58: 2.32 -2.29 0.49; O 136: 3.27 -0.73 0.41; O 165: -3.05 0.99 -1.26; Ga 68: 3.30 0.93 -0.60; O 132: -0.22 2.04 -2.93; O 176: 1.17 -2.94 1.82; O 72: 2.40 2.50 -1.18; Ga 53: 1.57 1.88 -2.76; Ga 12: -3.68 -0.35 -0.14; O 111: -1.91 -1.53 2.91; O 102: -1.13 -3.70 -1.00", "O": "atom 74", "is": "the most changed O within 4 Å", "neighbours_(and_how_many_O_each_metal_has)": "Ga at 1.87 Å (4 O), Ga at 1.93 Å (4 O), Ga at 1.95 Å (5 O)", "from_the_defect_Å": 2.26, "in_the_perfect_film": "Ga at 1.86 Å (4 O), Ga at 1.88 Å (5 O), Ga at 2.20 Å (5 O)", "moved_from_there_Å": 0.57, "initial-state_shift_in_r²SCAN_eV": 0.54, "of_which_the_change_from_the_perfect_film_eV": 0.58, "absorption_in_the_perfect_film": {"cross-section_in_Mb_at_every_0.5_eV_from_528_eV": {"r²SCAN, whole hole": "0.00 0.00 0.00 0.00 0.00 0.00 0.01 0.04 0.09 0.20 0.45 0.88 1.28 1.44 1.34 1.09 0.76 0.57 0.54 0.52 0.51 0.59 0.71 0.73 0.62 0.52 0.52 0.50 0.50 0.52 0.49 0.44 0.41 0.46 0.48 0.37 0.31 0.30 0.28 0.27 0.29", "r²SCAN, half a hole": "0.00 0.00 0.00 0.00 0.00 0.00 0.02 0.04 0.09 0.19 0.36 0.60 0.93 1.30 1.55 1.46 1.01 0.73 0.66 0.62 0.67 0.79 0.90 0.87 0.71 0.68 0.66 0.65 0.68 0.67 0.60 0.52 0.53 0.57 0.52 0.43 0.40 0.36 0.33 0.32 0.34", "LAK, whole hole": "0.00 0.00 0.00 0.00 0.00 0.00 0.01 0.04 0.10 0.21 0.47 0.89 1.27 1.42 1.30 1.02 0.70 0.55 0.52 0.48 0.48 0.58 0.68 0.69 0.59 0.50 0.49 0.47 0.49 0.52 0.51 0.45 0.41 0.46 0.45 0.35 0.29 0.29 0.28 0.26 0.28"}, "peaks_in_eV_(and_Mb)": {"r²SCAN, whole hole": "534.5 (1.44), 539.3 (0.74), 544.8 (0.49)", "r²SCAN, half a hole": "535.1 (1.58), 539.2 (0.92), 544.5 (0.57)", "LAK, whole hole": "534.5 (1.42), 539.3 (0.70), 542.6 (0.53), 544.7 (0.47)"}, "edge_eV": {"r²SCAN, whole hole": 532.64, "r²SCAN, half a hole": 532.69, "LAK, whole hole": 532.6}, "mean_energy_eV": {"r²SCAN, whole hole": 538.65, "r²SCAN, half a hole": 539.03, "LAK, whole hole": 538.62}}, "absorption_with_the_defect": {"cross-section_in_Mb_at_every_0.5_eV_from_528_eV": {"r²SCAN, whole hole": "0.00 0.00 0.00 0.00 0.00 0.00 0.00 0.01 0.07 0.26 0.64 0.93 1.05 1.16 1.12 0.92 0.75 0.66 0.66 0.67 0.64 0.56 0.54 0.63 0.74 0.72 0.53 0.44 0.45 0.47 0.45 0.40 0.37 0.37 0.40 0.42 0.44 0.42 0.43 0.47 0.47", "r²SCAN, half a hole": "0.00 0.00 0.00 0.00 0.00 0.00 0.01 0.04 0.11 0.29 0.52 0.71 0.89 1.09 1.28 1.15 0.90 0.79 0.84 0.81 0.70 0.63 0.65 0.76 0.91 0.84 0.68 0.61 0.62 0.61 0.56 0.49 0.46 0.47 0.46 0.48 0.47 0.47 0.54 0.57 0.54", "LAK, whole hole": "0.00 0.00 0.00 0.00 0.00 0.00 0.00 0.02 0.09 0.31 0.68 0.92 1.02 1.15 1.09 0.87 0.69 0.62 0.62 0.62 0.60 0.54 0.53 0.61 0.72 0.69 0.51 0.41 0.41 0.44 0.44 0.41 0.37 0.37 0.39 0.42 0.43 0.41 0.43 0.47 0.46"}, "peaks_in_eV_(and_Mb)": {"r²SCAN, whole hole": "534.6 (1.17), 540.2 (0.76)", "r²SCAN, half a hole": "535.0 (1.28), 537.1 (0.85), 540.1 (0.91)", "LAK, whole hole": "534.6 (1.16), 540.2 (0.74), 542.7 (0.45)"}, "edge_eV": {"r²SCAN, whole hole": 532.48, "r²SCAN, half a hole": 532.41, "LAK, whole hole": 532.4}, "mean_energy_eV": {"r²SCAN, whole hole": 538.97, "r²SCAN, half a hole": 539.28, "LAK, whole hole": 538.95}}, "change_from_the_perfect_film_eV": {"edge": {"r²SCAN, whole hole": -0.16, "r²SCAN, half a hole": -0.29, "LAK, whole hole": -0.2}, "mean energy": {"r²SCAN, whole hole": 0.32, "r²SCAN, half a hole": 0.25, "LAK, whole hole": 0.33}}, "run_times": ["r²SCAN ground state, with core levels and field gradients, in VASP, 2 runs (179 to 180 atoms): 610 to 735 s each on 16 vCPUs (AMD EPYC, Intel Xeon).", "r²SCAN single point with a core hole, and its absorption at that density, in VASP, 2 runs (179 to 180 atoms): 1,715 to 2,325 s each on 16 vCPUs (AMD EPYC, Intel Xeon).", "r²SCAN single point with half a core hole, and its absorption at that density, in VASP, 2 runs (179 to 180 atoms): 1,867 to 2,425 s each on 16 vCPUs (AMD EPYC).", "LAK single point with a core hole, and its absorption at that density, in VASP, 2 runs (179 to 180 atoms): 2,556 to 2,620 s each on 16 vCPUs (AMD EPYC).", "LAK ground state, with core levels and field gradients, in VASP, 2 runs (179 to 180 atoms): 675 to 1,049 s each on 16 vCPUs (AMD EPYC)."]}